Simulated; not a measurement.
{"formula": "PoCl6F2", "space_group": "P-1", "property": "relaxed structure and formation energy", "method": {"name": "r²SCAN+rVV10", "program": "our DFT code", "known_error": "On crystals of molecules or chains in our tests, it missed measured formation enthalpies by 0.07 eV per atom and volumes by 3% on average."}, "notes": ["The values with spin–orbit coupling rest on a further run, with no atom moved. All the others leave it out. In our tests on six compounds, our DFT code and VASP differed by 0.01 eV per atom on average in the coupling's effect on the formation energy.", "The hull is built from a list of measured and predicted phases of these elements, in the same method. Most of those were relaxed by a learned potential and then loosely by DFT, which in a few left the potential's cell as it was.", "Without spin–orbit coupling, which lowers free atoms of Tl, Pb, Bi and Po, the cohesive energy is too high.", "The density takes Po's mass number as 209.", "A label such as Cl1 counts that element's sites, in the structure's order.", "Our list of phases has no other structure of this formula, so none was compared.", "Nearly all the compounds of Po from which the hull is built are copies of like elements' compounds, so a missing competing phase is likelier than usual.", "Polonium has no stable isotope, so this crystal is radioactive.", "Its two gaps alone don't show whether spin–orbit coupling has inverted the bands.", "Without spin–orbit coupling, the gap in r²SCAN+rVV10 of a compound of Pb, Bi or Po can be far wider than the real one, as it is in PbTe and Bi₂Te₃.", "With spin–orbit coupling a gap in r²SCAN+rVV10 is usually too narrow, unless the bands are inverted, so it needn't be nearer the real one than the gap without."], "structure": {"cell": {"a": 3.747, "b": 8.098, "c": 7.545, "alpha": 77.85, "beta": 86.06, "gamma": 76.89}, "sites": [["Po", "1a", 0, 0, 0], ["Cl", "2i", 0.0628, 0.5455, 0.3695], ["Cl", "2i", 0.0761, 0.904, 0.6107], ["Cl", "2i", 0.1898, 0.6856, 0.9655], ["F", "2i", 0.4836, 0.0731, 0.8362]], "relaxed_in": "r²SCAN+rVV10", "before_relaxation": {"source": "a guess, made by putting other elements into another crystal's structure, with its cell estimated from like compounds, by learned potentials and a fit to DFT's volumes", "space_group": "P-1", "cell": {"a": 3.675, "b": 8.222, "c": 8.249, "alpha": 72.6, "beta": 87.17, "gamma": 79.87}, "sites": [["Po", "1a", 0, 0, 0], ["Cl", "2i", 0.0366, 0.5428, 0.3765], ["Cl", "2i", 0.0581, 0.9049, 0.6061], ["Cl", "2i", 0.1311, 0.6957, 0.9866], ["F", "2i", 0.4922, 0.063, 0.844]]}}, "values": {"formation_energy_eV_per_atom": -0.895, "energy_above_hull_meV_per_atom": 116, "cohesive_energy_eV_per_atom": 2.24, "band_gap_eV": 0.86, "gap_is_direct": true, "least_direct_gap_eV": 0.86, "density_g_per_cm3": 3.5, "volume_Å3_per_atom": 24.22, "magnetic_order": "none", "formation_energy_with_spin_orbit_eV_per_atom": -0.825, "band_gap_with_spin_orbit_eV": 0.52, "least_direct_gap_with_spin_orbit_eV": 0.54, "dimensions_of_bonding": 1, "is_polar": false, "nearest_neighbours_Å": {"Cl–Cl": 2.01, "Po–F": 2.24, "Po–Cl": 2.55}, "neighbours": {"Po": "4 F (2 at 2.24 and 2 at 2.26 Å) and 2 Cl at 2.55 Å [2 more Cl at 3.17 Å]", "Cl1": "1 Cl at 2.01 Å", "Cl2": "1 Cl at 2.04 Å", "Cl3": "1 Po at 2.55 Å", "F": "2 Po at 2.24 and 2.26 Å (112° apart)"}, "shortest_distances_of_other_pairs_Å": {"Po–Po": 3.75}, "lowest_mixture_of_other_formulas": [{"formula": "Cl2", "space_group": "Cmce", "share_of_atoms": 0.444, "formation_energy_eV_per_atom": -0.207, "structure_is_from": "the Materials Project"}, {"formula": "PoCl4", "space_group": "C2/c", "share_of_atoms": 0.278, "formation_energy_eV_per_atom": -0.914, "structure_is_by_analogy": true}, {"formula": "PoF4", "space_group": "P2_1/c", "share_of_atoms": 0.278, "formation_energy_eV_per_atom": -2.394, "structure_is_by_analogy": true}], "energy_above_that_mixture_meV_per_atom": 116}, "notes_on_the_results": {"notes": ["DFT reaches this structure both by itself and after a learned potential has taken the relaxation's first steps. No distortion of lower symmetry was looked for, except any that an order of spins or orbitals brings, so the crystal may be unstable against one.", "Through its 2 Cl and 4 F, Po shares edges with 2 Po.", "The strongest bonds, judged by their lengths, form chains and separate Cl₂ groups, and the shortest contact between those is Cl–Cl at 2.88 Å.", "The formation energy is relative to simple cubic Po, Cl₂ molecules and F₂ molecules.", "No moments survive from a start with parallel spins.", "The band gap is direct, at Γ."]}, "run_times": {"relaxation_and_ground_state": ["The learned potential PET-MAD, first guess at the structure, which DFT may not use (9 atoms): 21 s on 4 vCPUs (AMD EPYC).", "Our DFT code, r²SCAN+rVV10 single point, 2 runs (9 atoms, 48 k-points, spin-polarised): 17 to 18 s each on 16 vCPUs (Intel Xeon).", "Our DFT code, r²SCAN+rVV10 single point (9 atoms, 63 k-points): 17 s on 4 vCPUs (Intel Xeon).", "Our DFT code, r²SCAN+rVV10 relaxation, unconverged (9 atoms, 90 k-points, 30 steps): 3.9 min on 16 vCPUs (Intel Xeon).", "Our DFT code, r²SCAN+rVV10 relaxation, 4 runs (9 atoms): from 19 s (90 k-points, 2 steps) to 70 s (48 k-points, 12 steps) on 16 vCPUs (Intel Xeon), summing to 2.9 min.", "Our DFT code, r²SCAN+rVV10 single point with band energies, 2 runs (9 atoms, 112 k-points): 9 s (bands at 23 k-points) and 16 s (bands at 292 k-points) on 16 vCPUs (Intel Xeon).", "Our DFT code, r²SCAN+rVV10+SOC single point with band energies, 2 runs (9 atoms, 63 k-points): 55 s (bands at 13 k-points) and 3.6 min (with a search for the band edges over many further k-points) on 16 vCPUs (Intel Xeon).", "Together these used 3.3 vCPU-hours."]}}